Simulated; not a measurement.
{"formula": "Na4BeH6", "space_group": "Cc", "property": "relaxed structure and formation energy", "method": {"name": "r²SCAN", "program": "dft", "known_error": "On compounds other than oxides and halides in our tests, it missed measured formation enthalpies by 0.06 eV per atom and volumes by 1.6% on average. Its competing phases and elements may have used any of our builds. Put on one zero, their energies agreed within 0.13 meV per atom in nine of ten, but about one magnetic run in fifty ended in another state."}, "notes": ["A learned potential took the relaxation's first steps, and DFT finished it. No distortion of lower symmetry was looked for, except any that an order of spins or orbitals brings, so the crystal may be unstable against one.", "The hull is built from a list of measured and predicted phases of these elements, in the same method. Most of those were relaxed by a learned potential and then loosely by DFT, which in a few left the potential's cell as it was.", "The formation energy leaves out zero-point energy, which matters with so much hydrogen.", "A label such as Na1 counts that element's sites, in the structure's order.", "The formation energy is relative to bcc Na, hcp Be and H₂ molecules.", "Our list of phases has no other structure of this formula, so none was compared.", "The gap in r²SCAN is typically 20 to 30% too narrow, by our tests."], "values": {"formation_energy_eV_per_atom": -0.258, "energy_above_hull_meV_per_atom": 43, "cohesive_energy_eV_per_atom": 2.27, "band_gap_eV": 4.75, "gap_is_direct": false, "least_direct_gap_eV": 4.77, "density_g_per_cm3": 1.15, "volume_Å3_per_atom": 14.09, "magnetic_order": "none", "dimensions_of_bonding": 3, "is_polar": true, "nearest_neighbours_Å": {"Be–H": 1.45, "Na–H": 2.15}, "neighbours": {"Na1": "4 H at 2.20 to 2.37 Å [NaH₄, with angles of 99 to 130°]", "Na2 and Na4": "5 H at 2.15 to 2.55 Å", "Na3": "5 H (4 at 2.17 to 2.36 and 1 at 2.72 Å)", "Be": "4 H (1 at 1.45, 2 at 1.46 and 1 at 1.47 Å) [BeH₄ tetrahedron]", "H1 and H2": "1 Be at 1.46 to 1.47 Å and 3 Na (2 at 2.23 to 2.40 and 1 at 2.52 to 2.72 Å)", "H3": "1 Be at 1.46 Å and 3 Na (1 at 2.24, 1 at 2.30 and 1 at 2.55 Å)", "H4 and H6": "4 Na at 2.15 to 2.21 Å", "H5": "1 Be at 1.45 Å and 2 Na at 2.28 and 2.36 Å"}, "shortest_distances_of_other_pairs_Å": {"Na–Be": 2.87, "Na–Na": 3.31}, "lowest_mixture_of_other_formulas": [{"formula": "Na2BeH4", "space_group": "Pnma", "share_of_atoms": 0.636, "formation_energy_eV_per_atom": -0.308, "structure_is_by_analogy": true}, {"formula": "NaH", "space_group": "Fm-3m", "share_of_atoms": 0.364, "formation_energy_eV_per_atom": -0.288, "structure_is_from": "the Materials Project"}], "energy_above_that_mixture_meV_per_atom": 43}, "structure": {"cell": {"a": 10.79, "b": 5.82, "c": 10.843, "beta": 114.42}, "sites": [["Na", "4a", 0, 0.1137, 0], ["Na", "4a", 0.1173, 0.3081, 0.3483], ["Na", "4a", 0.2916, 0.3554, 0.6938], ["Na", "4a", 0.3486, 0.1248, 0.0101], ["Be", "4a", 0.0642, 0.2214, 0.7579], ["H", "4a", 0.0864, 0.4263, 0.6905], ["H", "4a", 0.1269, 0.0251, 0.7223], ["H", "4a", 0.1298, 0.2639, 0.9038], ["H", "4a", 0.3168, 0.2446, 0.5144], ["H", "4a", 0.419, 0.307, 0.2139], ["H", "4a", 0.4462, 0.2816, 0.8942]], "relaxed_in": "r²SCAN", "before_relaxation": {"source": "a calculated one from the Alexandria database", "space_group": "Cc", "cell": {"a": 10.766, "b": 5.843, "c": 10.814, "beta": 114.6}, "sites": [["Na", "4a", 0, 0.1093, 0], ["Na", "4a", 0.1155, 0.3117, 0.3466], ["Na", "4a", 0.2913, 0.3602, 0.6913], ["Na", "4a", 0.3467, 0.1216, 0.006], ["Be", "4a", 0.0628, 0.221, 0.7564], ["H", "4a", 0.0866, 0.4242, 0.6888], ["H", "4a", 0.1259, 0.0236, 0.7226], ["H", "4a", 0.1274, 0.2648, 0.9031], ["H", "4a", 0.3164, 0.2459, 0.5124], ["H", "4a", 0.4166, 0.3044, 0.2104], ["H", "4a", 0.445, 0.2813, 0.892]]}}, "notes_on_the_results": {"notes": ["Through its 4 H, Na1 shares corners with 10 Na (Na–H–Na 99 to 121°) and 2 Be. Through its 5 H, Na2 shares an edge with 1 Be, and corners with 12 Na (Na–H–Na 99 to 145°) and 1 Be. Through their 5 H, Na3 and Na4 each share an edge with 1 Be, and corners with 11 Na (Na–H–Na 99 to 145°) and 1 Be. Through its 4 H, Be shares edges with 3 Na, and corners with 5 Na.", "The relaxed crystal is itself among the listed phases, one from Alexandria.", "No moments survive from a start with parallel spins.", "The band gap is indirect, from Γ to a point near k = (0.12, 0.2, 0.37). The least direct gap lies at Γ. Here k is in the reciprocal axes of the conventional cell."]}, "run_times": {"relaxation_and_ground_state": ["The learned potential PET-MAD, first guess at the structure, which DFT may not use (22 atoms): 22 s on 4 vCPUs (AMD EPYC).", "r²SCAN single point (22 atoms, 32 k-points, spin-polarised): 6 s on 16 vCPUs (AMD EPYC).", "r²SCAN single point (22 atoms, 128 k-points): 43 s on 4 vCPUs (Intel Xeon Platinum 8375C).", "r²SCAN relaxation (22 atoms, 32 k-points, 5 steps): 42 s on 4 vCPUs (Intel Xeon Platinum 8259CL).", "r²SCAN single point with band energies, 3 runs (22 atoms, 32 k-points): from 16 s (bands at 36 k-points) to 20 s (bands at 30 k-points) on 4 vCPUs (Intel Xeon), summing to 56 s.", "Together these used 12 vCPU-minutes."]}}